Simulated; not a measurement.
{"formula": "BaPdBr5", "space_group": "C2/c", "property": "orbital make-up of the electronic states", "method": {"name": "r²SCAN+rVV10, with Löwdin's projections of the states", "program": "our DFT code", "known_error": "In our tests on 61 crystals, our DFT code and VASP agreed within 0.05 eV on a centre and 1 point on a share nine times in ten, but another choice of orbitals often changes a share by 10 to 60% of itself, and typically moves a centre by 0.1 eV, or by 0.3 for an early metal's d and 0.7 for a metal's p."}, "notes": ["Our DFT code projects the states on free atoms' orbitals, made orthogonal by Löwdin's method, and our own script averages over energy, so counts and shares are approximate.", "A shell's centre is the mean energy of the middle 80% of its filled states, over all its element's atoms, and its marks are the means around their 10% and 90% points. Its count includes its share of the bonds, so a formally empty shell has one too.", "Energies are from the Fermi level, and states are counted down to −12 eV, or −17 for Ba 5p and Br 4p. A shell may have gaps between its marks, so its centre is a mean and needn't be a level. Weight in a distant band can pull a mark far out, and the centre too.", "Densities of states are of both spins, and are converged to about 5%, except beside narrow peaks and in dips. Those at the Fermi level are averaged over about 0.1 eV, so beside a steep edge they take in its tail.", "The rest of the states lies in shells that aren't named, such as most elements' outer s, or in no orbital, as between the atoms. Most metals' empty p shells aren't projected on, so their neighbours' counts and shares take in part of that weight.", "The empty d shell of Ba is projected on for the shares, and not for the counts.", "The d shell of Ba is wide enough to take in part of the neighbours' states, so its weight at the Fermi level can be too high.", "These states are calculated without spin–orbit coupling, which would split Ba 5p and Br 4p."], "caution": "The crystal's structure or ground state is in some doubt; see the notes after the results.", "structure": {"cell": {"a": 11.764, "b": 6.86, "c": 10.997, "beta": 113.56}, "sites": [["Ba", "4e", 0, 0.4833, 0.25], ["Pd", "4a", 0, 0, 0], ["Br", "4e", 0, 0.9722, 0.25], ["Br", "8f", 0.1237, 0.3017, 0.5483], ["Br", "8f", 0.1873, 0.1979, 0.115]], "relaxed_in": "r²SCAN+rVV10", "starting_structure": "a calculated one from the Alexandria database"}, "values": {"filled_shells": {"Ba 5p": {"electrons_per_atom": 6.0, "centre_eV": -12.58, "lower_mark_eV": -12.7, "upper_mark_eV": -12.5}, "Pd 4d": {"electrons_per_atom": 8.7, "centre_eV": -3.25, "lower_mark_eV": -4.8, "upper_mark_eV": -1.2}, "Br 4p": {"electrons_per_atom": 5.4, "centre_eV": -2.46, "lower_mark_eV": -4.6, "upper_mark_eV": -0.9}}, "states_at_the_fermi_level_per_eV_per_atom": 0.053, "mean_states_per_eV_per_atom_in_ranges_from_the_fermi_level": {"−1.5 to 0 eV": 0.89, "−0.3 to 0 eV": 0.1, "0 to 0.3 eV": 0.1, "0 to 1.5 eV": 0.29}, "shares_at_the_fermi_level_percent": {"Br 4p": 61, "Pd 4d": 34, "the rest": 4}, "states_at_the_fermi_level_per_eV_per_atom_of_its_element": {"Ba 5d": 0.001, "Pd 4d": 0.13, "Br 4p": 0.045}}, "ground_state": {"method": "r²SCAN+rVV10", "program": "our DFT code", "energy_above_hull_meV_per_atom": 31, "magnetic_order": "none"}, "notes_on_the_results": {"notes": ["Within 1.5 eV of the Fermi level the density of states, per eV and atom and averaged over about 0.1 eV, is highest (1.65) at −1.10 eV. It stays above half of that from −2.53 to −0.88 eV, which reaches beyond those 1.5 eV. Within 1.5 eV of the Fermi level it is lowest (0.005) at the upper end of that range.", "The remaining notes are on the crystal's structure and ground state.", "The crystal's relaxation moved far from the starting structure.", "The crystal's strongest bonds, judged by their lengths, formed layers before its relaxation, and now form a three-dimensional network.", "The ground state's bands, in r²SCAN+rVV10, touch or overlap only slightly, and that functional can close a real gap."]}, "run_times": {"this_property": ["Our DFT code, r²SCAN+rVV10 single point with density of states, 2 runs (14 atoms, 6×6×6 k-mesh, 12×12×12 k-mesh for the density of states): 3.1 to 4.2 min each on 16 vCPUs (Intel Xeon).", "Of these, the runs added for the analysis of the shells (methods run: r²SCAN+rVV10) used 68 vCPU-minutes.", "Of these, the runs added for the analysis of the Fermi level (methods run: r²SCAN+rVV10) used 49 vCPU-minutes.", "A calculation may also rest on runs that weren't added for it."]}}